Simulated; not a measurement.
{"formula": "Li2CuBr4", "space_group": "C2/m", "property": "magnetic ground state among collinear orders", "method": {"name": "r²SCAN", "program": "dft", "known_error": "On insulators without a U in our tests, it told rightly whether a magnet has a net moment or is an antiferromagnet in 124 of 135, missed measured ordered moments by 0.4 μB on average, and gave an order to 9 of 22 that really have none. Its competing phases and elements may have used any of our builds. Put on one zero, their energies agreed within 0.13 meV per atom in nine of ten, but about one magnetic run in fifty ended in another state."}, "notes": ["The moments are spins alone, and a site's is that within a sphere whose radius is about 0.4 of its atom's shortest bond.", "A label such as Br1 counts that element's sites, in the structure's order."], "caution": "Some of these results are doubtful; see the notes after them.", "structure": {"cell": {"a": 7.834, "b": 10.557, "c": 3.927, "beta": 93.78}, "sites": [["Li", "4e", 0.25, 0.25, 0], ["Cu", "2c", 0, 0, 0.5], ["Br", "4h", 0, 0.2348, 0.5], ["Br", "4i", 0.2403, 0, 0.9314]], "relaxed_in": "r²SCAN", "starting_structure": "a calculated one, made by putting other elements into a structure from the Materials Project or the Crystallography Open Database and relaxing it with the learned potential PET-OMat"}, "values": {"magnetic_order": "antiferromagnetic", "kind_of_order_is_decided_in_this_method": true, "net_moment_μB_per_formula_unit": 0.0, "site_moments_μB": {"Cu": [0.5, -0.5], "Br1": [0.08, -0.08], "Br2": [0.08, -0.08]}, "list_of_orders": [{"order": "the ground state's order (spins opposed in all of the Cu–Cu pairs at 3.93 Å and none at 6.57 Å)", "energy_meV_per_magnetic_atom": -9.6}, {"order": "spins opposed in none of the Cu–Cu pairs at 3.93 Å and all at 6.57 Å", "energy_meV_per_magnetic_atom": -8.2}, {"order": "spins opposed in none of the Cu–Cu pairs at 3.93 Å and half at 6.57 Å", "energy_meV_per_magnetic_atom": -5.1}, {"order": "spins opposed in all of the Cu–Cu pairs at 3.93 Å and half at 6.57 Å", "energy_meV_per_magnetic_atom": -3.8}, {"order": "parallel spins", "energy_meV_per_magnetic_atom": 0}]}, "ground_state": {"method": "r²SCAN", "program": "dft", "energy_above_hull_meV_per_atom": 22}, "notes_on_the_results": {"notes": ["By their coarse meshes of k-points, the list's energies can be several meV off.", "Spins are opposed in all of the Cu–Cu pairs at 3.93 Å. The spins form alternating (001) layers, 3.9 Å apart.", "This is the lowest state found from seven collinear starts. The list's distances and energies, per Cu, are from rougher runs with fewer k-points, on the structure relaxed from parallel spins. With the full k-points, and relaxed only where that promised a gain, this state lies 9.6 meV per Cu below parallel spins. Relaxing this order promised next to no gain, so its structure is the one to which the parallel start relaxed. The list leaves out further states, from −0.7 up.", "Without a U, the gap in r²SCAN of a compound with moments on an open d shell can be several times too narrow."]}}